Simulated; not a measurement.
{"formula": "Zr4AsP3", "space_group": "R-3m", "property": "plasma frequency and Fermi velocity", "method": {"name": "r²SCAN", "program": "The DFT code and BoltzTraP2 26.3.1", "known_error": "In our tests on 28 metals, its plasma frequencies missed the measured ones by 13% in the median and were mostly too high, most of all in the magnets Fe and FeSn, at 1.7 and 2.6 times the measured."}, "notes": ["BoltzTraP2 interpolated the bands from 1064 irreducible k-points. The sums over the Fermi surface are at 300 K, without spin–orbit coupling. The plasma frequency is Drude's, unscreened. All electrons are taken to have one mean free path λ, which isn't calculated. Correlations that make electrons heavier are left out."], "structure": {"cell": {"a": 3.763, "c": 37.122}, "sites": [["Zr", "6c", 0, 0, 0.1243], ["Zr", "6c", 0, 0, 0.3793], ["As", "3a", 0, 0, 0], ["P", "3b", 0, 0, 0.5], ["P", "6c", 0, 0, 0.2486]], "relaxed_in": "r²SCAN", "starting_structure": "a calculated one from the Alexandria database"}, "values": {"plasma_frequency_eV": 4.61, "rms_fermi_velocity_1e5_m_per_s": 5.86, "resistivity_times_mean_free_path_1e-16_ohm_m2": 14.9, "lowest_plasma_frequency_eV": 3.14, "highest_plasma_frequency_eV": 5.2, "resistivity_times_mean_free_path_along_best_axis_1e-16_ohm_m2": 12.1, "resistivity_times_mean_free_path_along_worst_axis_1e-16_ohm_m2": 27.9}, "ground_state": {"method": "r²SCAN", "program": "dft", "energy_above_hull_meV_per_atom": 65, "magnetic_order": "none"}, "notes_on_the_results": {"notes": ["The plasma frequency is 5.20 eV in the ab plane and 3.14 along c, with a root mean square of 4.61. On their own k-mesh, these sums have 0.45 states per eV and atom at the Fermi level.", "The resistivity times λ is 12.1 × 10⁻¹⁶ Ω m² in the ab plane and 27.9 along c, with a harmonic mean of 14.9."]}, "run_times": {"this_property": ["r²SCAN single point with band energies (8 atoms, 432 k-points, bands at 49 k-points): 15 s on 4 vCPUs (AMD EPYC).", "r²SCAN single point with band energies, 6 runs (8 atoms, 432 k-points): from 6 s (bands at 160 k-points) to 16 s (bands at 1,064 k-points) on 16 vCPUs (AMD EPYC), summing to 59 s.", "BoltzTraP2, band interpolation and Boltzmann transport, 4 runs (8 atoms, 7 bands): from 5 s (49 irreducible k-points) to 10 s (1,064 irreducible k-points) on 4 vCPUs (AMD EPYC), summing to 26 s.", "Together these used 18 vCPU-minutes."]}}